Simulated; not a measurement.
{"formula": "Cd4Al6PoO12", "space_group": "I-43m", "property": "orbital make-up of the electronic states", "method": {"name": "r²SCAN, with Löwdin's projections of the states", "program": "our DFT code", "known_error": "In our tests on 61 crystals, our DFT code and VASP agreed within 0.05 eV on a centre and 1 point on a share nine times in ten, but another choice of orbitals often changes a share by 10 to 60% of itself, and typically moves a centre by 0.1 eV, or by 0.3 for an early metal's d and 0.7 for a metal's p."}, "notes": ["Our DFT code projects the states on free atoms' orbitals, made orthogonal by Löwdin's method, and our own script averages over energy, so counts and shares are approximate.", "A shell's centre is the mean energy of the middle 80% of its filled states, over all its element's atoms, and its marks are the means around their 10% and 90% points. Its count includes its share of the bonds, so a formally empty shell has one too.", "What a shell has below the lowest energy that is counted, as in the 2s bands of N, O and F, is left out, so its count can be short.", "In our tests against measurement (in arXiv:1505.05245 and arXiv:2007.11150), r²SCAN put the d states of Zn and Cd 1.6 to 3.2 eV too high.", "Energies are from the valence-band top, and states are counted down to −12 eV, or −17 for Cd 4d. A shell may have gaps between its marks, so its centre is a mean and needn't be a level. Weight in a distant band can pull a mark far out, and the centre too.", "The shares of the highest filled and the lowest empty state are means over any states that are degenerate with them. Those within 0.3 eV can differ, since a flatter band nearby can outweigh that state.", "These states are calculated without spin–orbit coupling, which would split Po 6p.", "The remaining notes are on the crystal's structure and ground state.", "Nearly all the compounds of Po from which the hull is built are copies of like elements' compounds, so a missing competing phase is likelier than usual.", "Without spin–orbit coupling, the gap in r²SCAN of a compound of Pb, Bi or Po can be far wider than the real one, as it is in PbTe and Bi₂Te₃.", "With spin–orbit coupling a gap in r²SCAN is usually too narrow, so it needn't be nearer the real one than the gap without."], "caution": "Some of these results are doubtful; see the notes after them.", "structure": {"cell": {"a": 9.012}, "sites": [["Cd", "8c", 0.184, 0.184, 0.184], ["Al", "12d", 0.25, 0.5, 0], ["Po", "2a", 0, 0, 0], ["O", "24g", 0.1444, 0.1444, 0.423]], "relaxed_in": "r²SCAN", "starting_structure": "a guess, made by putting other elements into another crystal's structure, with its cell estimated from like compounds, by learned potentials and a fit to DFT's volumes"}, "values": {"filled_shells": {"Cd 4d": {"electrons_per_atom": 9.9, "centre_eV": -6.59, "lower_mark_eV": -6.8, "upper_mark_eV": -5.3}, "Al 3p": {"electrons_per_atom": 0.7, "centre_eV": -3.31, "lower_mark_eV": -5.3, "upper_mark_eV": -1.6}, "Po 6p": {"electrons_per_atom": 4.9, "centre_eV": -0.36, "lower_mark_eV": -2.8, "upper_mark_eV": 0.0}, "O 2p": {"electrons_per_atom": 5.3, "centre_eV": -2.45, "lower_mark_eV": -5.0, "upper_mark_eV": -0.9}}, "shares_within_0.3_eV_of_the_valence_band_top_percent": {"Po 6p": 62, "O 2p": 26, "Cd 4d": 4, "the rest": 7}, "shares_within_0.3_eV_of_the_conduction_band_bottom_percent": {"O 2p": 7, "Al 3p": 1, "Po 6p": 1, "the rest": 90}, "shares_of_the_highest_filled_state_percent": {"Po 6p": 63, "O 2p": 27, "Cd 4d": 4, "the rest": 6}, "shares_of_the_lowest_empty_state_percent": {"O 2p": 5, "the rest": 95}}, "ground_state": {"method": "r²SCAN", "program": "our DFT code", "energy_above_hull_meV_per_atom": 0, "magnetic_order": "none"}, "notes_on_the_results": {"notes": ["The rest of the states lies in shells that aren't named, such as most elements' outer s, or in no orbital, as between the atoms. At the conduction-band bottom it is so large that the named shells are a poor description. Most metals' empty p shells aren't projected on, so their neighbours' counts and shares take in part of that weight."]}, "run_times": {"this_property": ["Our DFT code, r²SCAN single point with density of states (23 atoms, 4×4×4 k-mesh, 9×9×9 k-mesh for the density of states): 41 s on 16 vCPUs (Intel Xeon)."]}}